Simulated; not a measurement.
{"series": "surface segregation, as the face changes (dopant: Si; its sublattice: cation sites; crystal: GaAs; cover: none; strain: strained by +3.0% in its plane)", "what_changes": "the face", "about": "These values are gathered from the members' own records, and the series may have further members that aren't given here. A pair of members is compared in the methods that have both. The methods disagree on it if two put it in opposite orders, each by more than any stated margin, and it's otherwise too close to tell if one is within that margin. Signs are counted likewise. A percentage is null where the mean size is within the margin. Agreement between methods doesn't show that they're right.", "quantities": [{"quantity": "the segregation energy from a deep layer to the lowest site in the outermost layer of the atoms that it replaces, with any cover left in place, in eV", "methods_and_checks": ["Plane-wave PAW DFT on slabs in the DFT code, with no zero-point terms. The structures were relaxed with r²SCAN+rVV10, and any other method is a single point on those. This sort of step missed our check against measurements. Against 6 measured segregation enthalpies on Si(001) and Ge(001), r²SCAN+rVV10 was off by 0.29 eV on average (53% of their mean size), and too low in 4. On the same structures the error was 0.30 eV (53%) in HSE06-D3(BJ), 0.26 eV (47%) in rev-vdW-DF2, 0.28 eV (51%) in RPBE. Of 9 differences over 0.3 eV between those cases, r²SCAN+rVV10 had the right sign in 8, and was off by 0.39 eV (72%) on average. The references are all one laboratory's, from growth that may not have reached equilibrium, and no compound was checked. RPBE has no dispersion term, so can put a state that dispersion binds, as it does a large adsorbed molecule, far too high. The methods' agreement is therefore also counted without it. "], "members": [{"member": "(001)-c(4×4)β", "r²SCAN+rVV10": -0.71, "HSE06-D3(BJ)": -0.78, "rev-vdW-DF2": -0.53, "RPBE": -0.57}, {"member": "(110)", "note": "Its own record lists a doubt. On a finer k-mesh, r²SCAN+rVV10 gives -0.53 eV. The program warned of one of its states in HSE06-D3(BJ).", "r²SCAN+rVV10": -0.75, "HSE06-D3(BJ)": -0.84, "rev-vdW-DF2": -0.5, "RPBE": -0.6}], "agreement": {"margin": 0.03, "all methods but RPBE": {"on_each_member's_sign": {"agree": 2, "disagree": 0}, "on_each_pair's_order": {"agree": 0, "disagree": 0, "too_close_to_tell": 1}}, "all methods": {"on_each_member's_sign": {"agree": 2, "disagree": 0}, "on_each_pair's_order": {"agree": 0, "disagree": 0, "too_close_to_tell": 1}}, "HSE06-D3(BJ) against r²SCAN+rVV10": {"on_each_member's_sign": {"agree": 2, "disagree": 0}, "on_each_pair's_order": {"agree": 1, "disagree": 0}, "mean_difference": -0.08, "mean_absolute_difference_as_percent_of_the_mean_size": 11.0, "mean_absolute_difference_in_changes_between_members_as_percent_of_their_mean_size": 50.0}, "rev-vdW-DF2 against r²SCAN+rVV10": {"on_each_member's_sign": {"agree": 2, "disagree": 0}, "on_each_pair's_order": {"agree": 0, "disagree": 0, "too_close_to_tell": 1}, "mean_difference": 0.215, "mean_absolute_difference_as_percent_of_the_mean_size": 29.5, "mean_absolute_difference_in_changes_between_members_as_percent_of_their_mean_size": 175.0}, "RPBE against r²SCAN+rVV10": {"on_each_member's_sign": {"agree": 2, "disagree": 0}, "on_each_pair's_order": {"agree": 0, "disagree": 0, "too_close_to_tell": 1}, "mean_difference": 0.145, "mean_absolute_difference_as_percent_of_the_mean_size": 19.9, "mean_absolute_difference_in_changes_between_members_as_percent_of_their_mean_size": 25.0}}}, {"quantity": "the segregation energy from a deep layer to the lowest site in the second outermost layer of the atoms that it replaces, with any cover left in place, in eV", "methods_and_checks": ["Plane-wave PAW DFT on slabs in the DFT code, with no zero-point terms. The structures were relaxed with r²SCAN+rVV10, and any other method is a single point on those. This sort of step missed our check against measurements. Against 6 measured segregation enthalpies on Si(001) and Ge(001), r²SCAN+rVV10 was off by 0.29 eV on average (53% of their mean size), and too low in 4. On the same structures the error was 0.30 eV (53%) in HSE06-D3(BJ), 0.26 eV (47%) in rev-vdW-DF2, 0.28 eV (51%) in RPBE. Of 9 differences over 0.3 eV between those cases, r²SCAN+rVV10 had the right sign in 8, and was off by 0.39 eV (72%) on average. The references are all one laboratory's, from growth that may not have reached equilibrium, and no compound was checked. RPBE has no dispersion term, so can put a state that dispersion binds, as it does a large adsorbed molecule, far too high. The methods' agreement is therefore also counted without it. "], "members": [{"member": "(001)-c(4×4)β", "r²SCAN+rVV10": -0.2, "HSE06-D3(BJ)": -0.23, "rev-vdW-DF2": -0.11, "RPBE": -0.14}, {"member": "(110)", "note": "Its own record lists a doubt. On a finer k-mesh, r²SCAN+rVV10 gives -0.26 eV. The program warned of one of its states in HSE06-D3(BJ).", "r²SCAN+rVV10": -0.42, "HSE06-D3(BJ)": -0.48, "rev-vdW-DF2": -0.32, "RPBE": -0.37}], "agreement": {"margin": 0.03, "all methods but RPBE": {"on_each_member's_sign": {"agree": 2, "disagree": 0}, "on_each_pair's_order": {"agree": 1, "disagree": 0}}, "all methods": {"on_each_member's_sign": {"agree": 2, "disagree": 0}, "on_each_pair's_order": {"agree": 1, "disagree": 0}}, "HSE06-D3(BJ) against r²SCAN+rVV10": {"on_each_member's_sign": {"agree": 2, "disagree": 0}, "on_each_pair's_order": {"agree": 1, "disagree": 0}, "mean_difference": -0.045, "mean_absolute_difference_as_percent_of_the_mean_size": 14.5, "mean_absolute_difference_in_changes_between_members_as_percent_of_their_mean_size": 13.6}, "rev-vdW-DF2 against r²SCAN+rVV10": {"on_each_member's_sign": {"agree": 2, "disagree": 0}, "on_each_pair's_order": {"agree": 1, "disagree": 0}, "mean_difference": 0.095, "mean_absolute_difference_as_percent_of_the_mean_size": 30.6, "mean_absolute_difference_in_changes_between_members_as_percent_of_their_mean_size": 4.5}, "RPBE against r²SCAN+rVV10": {"on_each_member's_sign": {"agree": 2, "disagree": 0}, "on_each_pair's_order": {"agree": 1, "disagree": 0}, "mean_difference": 0.055, "mean_absolute_difference_as_percent_of_the_mean_size": 17.7, "mean_absolute_difference_in_changes_between_members_as_percent_of_their_mean_size": 4.5}}}]}